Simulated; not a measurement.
{"formula": "KCdAsBr6", "space_group": "P312", "property": "refractive index and optical absorption", "method": {"name": "r²SCAN+rVV10 by independent particles, moved to HSE06's gap, without excitons, local fields, phonons or spin–orbit coupling", "program": "dft", "known_error": "In our tests on 54 crystals with direct gaps over 1.2 eV, it missed the refractive index measured below the gap by 3% on average, while Abbe numbers were about a quarter too high, and absorption near the edge was often only half the measured."}, "notes": ["The onsets share the error of HSE06's gap. In our tests on 150 semiconductors to which it gave 1 to 4 eV, HSE06 missed the measured gap by 0.3 eV on average, and was up to about 1 eV too narrow in ionic ones.", "Coordinates of k are in the reciprocal axes of the conventional cell.", "The remaining notes are on the crystal's structure and ground state.", "The gap of a halide in r²SCAN+rVV10 is typically 25 to 35% too narrow, by our tests."], "caution": "Some of these results are doubtful; see the notes after them.", "structure": {"cell": {"a": 7, "c": 6.95}, "sites": [["K", "1a", 0, 0, 0], ["Cd", "1d", "1/3", "2/3", 0.5], ["As", "1f", "2/3", "1/3", 0.5], ["Br", "6l", 0.375, 0.0115, 0.7249]], "relaxed_in": "r²SCAN+rVV10", "starting_structure": "a calculated one from the Alexandria database"}, "values": {"refractive_index_at_long_wavelengths": 2.08, "electronic_permittivity": 4.33, "refractive_index_at_589_nm": 2.19, "refractive_index_at_589_nm_by_polarisation": {"across c": 2.21, "along c": 2.17}, "birefringence_at_long_wavelengths": 0.031, "birefringence_at_589_nm": 0.043, "abbe_number": 12, "onset_of_direct_absorption_at_1_per_μm_eV": 3.81, "onset_above_band_gap_eV": 0.01, "onset_of_direct_absorption_at_10_per_μm_eV": 3.9, "direct_absorption_at_589_nm_per_μm": 0, "efficiency_of_an_ideal_solar_cell_0.5_μm_thick_by_direct_absorption_percent": 0.2}, "ground_state": {"method": "r²SCAN+rVV10", "program": "dft", "energy_above_hull_meV_per_atom": 50, "magnetic_order": "none"}, "notes_on_the_results": {"notes": ["Every transition is moved up by 0.56 eV, which makes the least direct gap 3.81 eV, as in HSE06. That is also its band gap, to within 0.02 eV.", "The transition across r²SCAN+rVV10's least direct gap, at a point near k = (0.33, 0.33, 0.22), is allowed: its Kane energy 2|p|²/m is 1.05 eV, as a mean over polarisations (1.6 across c and 0.00 along c).", "The polarisations' onsets lie close together: their spread, from where one reaches 1 per μm to where all do, is 0.06 eV.", "Up to 11 eV, the mean ε₂, smoothed by 0.1 eV, has peaks of 8.8 at 4.3 eV, 9.2 at 5.4 eV, 1.5 at 7.3 eV and 4.7 at 8.7 eV.", "Spin–orbit coupling, which is left out, narrows the least direct gap by 0.14 eV, and may move the onsets by as much."]}, "run_times": {"this_property": ["HSE06 single point with band energies (9 atoms, 3×3×3 k-mesh, bands at 6 k-points): 39 s on 16 vCPUs (Intel Xeon).", "r²SCAN+rVV10 single point with independent-particle optics (9 atoms, 4×4×4 k-mesh, 95 bands, k·p interpolation between the k-points): 81 s on 4 vCPUs (Intel Xeon).", "r²SCAN+rVV10 single point with independent-particle optics (9 atoms, 4×4×4 k-mesh, 1 k-point for the optics, 22 empty bands): 41 s on 4 vCPUs (Intel Xeon).", "Together these used 19 vCPU-minutes."]}}